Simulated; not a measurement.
{"material": "amorphous Si₇₄N₂₀C₆ at 2.203 g/cm³", "family": "covalent amorphous films", "design": {"base": "Si", "second": "C", "second_percent": 6, "third": "N", "third_percent": 20, "fourth": null, "fourth_percent": 0, "packing": 87}, "nominal_atomic_percent": {"C": 6.0, "N": 20.0, "Si": 74.0}, "method": "One cell of this glass, which learned potentials quenched from the melt and DFT then relaxed. One cell's values scatter about the glass's. Springs hindered gas molecules from forming while it was hot, and where there is Si they also hinder any O from bonding to C or H. The density is an input. So fast a quench leaves far more dangling bonds than a real film has, and the composition may really crystallise or unmix. VASP then calculated the cells in r²SCAN+rVV10 at one k-point, without spin. A cell counts as relaxed if no force is over 0.15 eV/Å. A learned potential proposes how the ions follow a strain or a field, and directions in which it slides are pinned. That can leave one cell's modulus a fifth too high. The moduli are Voigt's averages, an upper bound. Neighbours are counted within 0.4 Å of the sum of their covalent radii but not across four-membered rings, and their means are over the atoms other than hydrogen. The mean bond length averages each kind of bond's median, and leaves out bonds to hydrogen. The formation energy is from the elements' crystals and molecules, whose runs had their own cutoff and k-meshes, with no correction. The electrons' responses are plain r²SCAN's. The spectrum is of independent electrons on a finer mesh, with the empty bands raised by HSE06's shift. The index is at 633 nm, from ε∞ in a finite field, with that spectrum's dispersion. A defect's absorption can pull a cell's index below √ε∞.", "check_against_measurements": {"summary": "Against measurements on deposited films, at their measured densities, this method's mean error, and its root-mean-square error in a change, were: Young's modulus 15% high and 31% (9 cases, and 4 with no value); index 31% high and 76% (10 cases, and 7 with no value); dielectric constant κ 4% low and 23% (13 cases, and 1 with no value). Over amorphous materials of all sorts, they were 1% high and 2% for 50 bond lengths, and 1% high and 13% for 53 coordination numbers. The index did no better than predicting no change. No formation energy or thermal conductivity was compared.", "properties": {"Young's modulus": {"bar": "missed, with an error in a change of 31%, against a bar of 22% and 143% for predicting no change", "least_change_taken_as_resolved": "37%"}, "dielectric constant κ": {"bar": "missed, with an error in a change of 23%, against a bar of 15% and 40% for predicting no change", "least_change_taken_as_resolved": "27%"}, "mean bond length": {"bar": "missed, with an error in a change of 2.7% among films, against a bar of 2% and 22% for predicting no change", "least_change_taken_as_resolved": "4%"}, "mean coordination number": {"bar": "missed, with an error in a change of 13% (15% among films), against a bar of 10% and 69% for predicting no change", "least_change_taken_as_resolved": "17%"}}, "failed": {"refractive index": "an error in a change of 76%, against a bar of 3.5% and 18% for predicting no change"}}, "doubts": ["Its gap in r²SCAN is under 0.25 eV on the spectrum's finer mesh, and defect levels often inflate such a cell's ε∞, which here is 10.8."], "atoms_in_the_cell": {"C": 6, "N": 20, "Si": 74}, "density_g_per_cm3": 2.203, "youngs_modulus_gpa": 118.431, "mean_coordination": 3.64, "mean_bond_length_angstrom": 2.145, "formation_energy_ev_per_atom": -0.063, "pressure_gpa": -6.971, "static_dielectric_constant": 13.231, "refractive_index": 3.614, "bulk_modulus_gpa": 58.293, "shear_modulus_gpa": 50.987, "electronic_dielectric_constant": 10.753, "hse06_gap_between_levels_at_gamma_ev": 0.926, "failures": [], "structure_from_the_learned_potential": {"cubic_cell_side_angstrom": 12.236, "positions_angstrom": {"C": [[7.023, 5.67, 1.448], [8.168, 2.247, 2.351], [7.111, 6.98, 3.995], [4.638, 5.327, 11.758], [8.279, 11.647, 4.458], [11.428, 5.43, 5.28]], "N": [[10.787, 0.94, 5.626], [8.472, 10.393, 7.182], [6.579, 0.439, 6.791], [9.164, 0.76, 8.069], [5.339, 3.169, 1.451], [9.979, 10.649, 9.508], [10.46, 10.332, 4.955], [9.0, 8.012, 8.843], [0.4, 2.909, 6.129], [0.792, 1.279, 3.697], [11.826, 4.942, 8.203], [8.882, 4.57, 3.832], [3.753, 9.693, 5.969], [8.344, 2.091, 5.4], [10.773, 3.01, 3.925], [4.354, 5.759, 2.58], [10.094, 3.382, 7.303], [6.243, 4.093, 3.792], [11.044, 5.611, 2.324], [5.87, 1.297, 3.957]], "Si": [[9.019, 2.824, 3.944], [2.931, 0.527, 6.772], [11.14, 10.22, 10.815], [5.166, 1.291, 7.572], [0.536, 6.099, 2.253], [11.605, 8.637, 7.207], [7.896, 11.061, 2.689], [6.878, 7.488, 2.055], [11.894, 2.023, 4.817], [9.601, 9.533, 8.237], [12.184, 12.214, 2.786], [3.204, 11.112, 5.035], [8.616, 7.793, 10.562], [6.469, 11.373, 10.07], [9.612, 5.591, 10.979], [6.222, 6.219, 7.663], [2.456, 11.413, 8.735], [0.884, 4.586, 0.409], [5.245, 3.97, 8.36], [7.162, 0.818, 5.136], [11.969, 9.488, 5.133], [1.505, 7.653, 7.622], [7.754, 11.89, 7.884], [2.097, 2.728, 6.603], [1.112, 8.498, 1.615], [8.418, 0.621, 1.298], [5.414, 9.15, 0.71], [4.756, 4.959, 4.133], [4.43, 0.293, 3.451], [11.555, 4.146, 6.678], [5.328, 2.425, 12.063], [9.953, 8.776, 0.042], [7.44, 5.27, 3.295], [1.219, 6.248, 11.006], [3.286, 9.302, 7.73], [3.242, 8.287, 0.602], [5.722, 6.744, 5.346], [1.797, 2.353, 0.602], [5.671, 11.258, 1.76], [1.107, 5.561, 8.805], [12.186, 8.234, 11.745], [8.798, 8.906, 2.16], [6.324, 2.638, 2.835], [1.751, 7.499, 5.32], [3.922, 8.202, 4.964], [2.839, 3.752, 8.724], [4.187, 7.489, 2.559], [4.356, 0.262, 9.611], [10.585, 4.767, 3.772], [7.719, 4.786, 12.098], [5.212, 4.987, 1.235], [8.787, 6.585, 7.76], [6.518, 0.375, 12.15], [3.302, 2.155, 10.859], [2.767, 3.775, 4.585], [2.359, 1.911, 3.054], [6.386, 8.967, 10.68], [10.173, 0.19, 9.471], [8.77, 10.124, 5.468], [9.583, 1.822, 6.691], [0.028, 0.792, 0.35], [10.248, 11.973, 4.444], [10.012, 1.21, 11.858], [5.791, 4.313, 10.731], [3.607, 6.677, 11.11], [10.405, 6.998, 5.826], [10.782, 4.754, 0.785], [0.336, 12.015, 10.314], [1.224, 10.275, 3.472], [9.032, 3.119, 0.821], [4.843, 7.827, 9.166], [1.026, 5.537, 4.492], [10.09, 4.707, 8.632], [8.705, 7.97, 4.396]]}}, "structure_relaxed_by_dft": {"cubic_cell_side_angstrom": 12.236, "positions_angstrom": {"C": [[7.012, 5.677, 1.437], [8.169, 2.239, 2.339], [7.095, 6.984, 4.006], [4.617, 5.298, 11.762], [8.29, 11.638, 4.451], [11.411, 5.426, 5.295]], "N": [[10.784, 0.942, 5.61], [8.498, 10.384, 7.17], [6.589, 0.435, 6.791], [9.172, 0.731, 8.064], [5.343, 3.154, 1.447], [10.016, 10.632, 9.5], [10.492, 10.326, 4.936], [9.009, 8.005, 8.847], [0.4, 2.902, 6.117], [0.779, 1.328, 3.644], [11.828, 4.925, 8.197], [8.875, 4.569, 3.809], [3.732, 9.685, 5.948], [8.354, 2.081, 5.394], [10.767, 3.026, 3.932], [4.355, 5.736, 2.594], [10.098, 3.369, 7.322], [6.24, 4.084, 3.786], [11.052, 5.628, 2.334], [5.883, 1.286, 3.945]], "Si": [[9.018, 2.822, 3.93], [2.956, 0.537, 6.777], [11.178, 10.224, 10.837], [5.198, 1.321, 7.568], [0.551, 6.121, 2.277], [11.579, 8.606, 7.159], [7.9, 11.056, 2.673], [6.888, 7.498, 2.056], [11.892, 2.029, 4.793], [9.623, 9.522, 8.226], [12.186, 0.028, 2.714], [3.22, 11.133, 5.036], [8.639, 7.817, 10.574], [6.469, 11.349, 10.08], [9.63, 5.613, 11.0], [6.198, 6.205, 7.664], [2.463, 11.417, 8.718], [0.91, 4.63, 0.437], [5.254, 3.963, 8.397], [7.173, 0.808, 5.125], [12.06, 9.606, 5.163], [1.472, 7.639, 7.629], [7.76, 11.863, 7.875], [2.094, 2.721, 6.624], [1.123, 8.543, 1.621], [8.434, 0.609, 1.281], [5.423, 9.105, 0.781], [4.754, 4.931, 4.151], [4.458, 0.276, 3.447], [11.552, 4.128, 6.666], [5.304, 2.402, 12.047], [9.994, 8.794, 0.08], [7.43, 5.268, 3.282], [1.21, 6.244, 11.002], [3.254, 9.284, 7.722], [3.245, 8.28, 0.602], [5.691, 6.742, 5.348], [1.803, 2.4, 0.587], [5.685, 11.244, 1.753], [1.103, 5.565, 8.807], [12.18, 8.213, 11.762], [8.8, 8.896, 2.161], [6.328, 2.63, 2.819], [1.655, 7.558, 5.306], [3.863, 8.167, 4.972], [2.833, 3.761, 8.744], [4.098, 7.447, 2.574], [4.363, 0.257, 9.6], [10.575, 4.777, 3.776], [7.725, 4.811, 12.076], [5.202, 4.971, 1.227], [8.763, 6.555, 7.801], [6.509, 0.366, 12.154], [3.28, 2.146, 10.85], [2.752, 3.776, 4.604], [2.368, 1.924, 3.04], [6.392, 8.926, 10.718], [10.196, 0.175, 9.457], [8.794, 10.109, 5.447], [9.583, 1.814, 6.691], [0.021, 0.848, 0.309], [10.257, 11.973, 4.426], [10.0, 1.25, 11.865], [5.811, 4.272, 10.758], [3.583, 6.653, 11.127], [10.353, 6.954, 5.881], [10.788, 4.772, 0.789], [0.34, 12.068, 10.303], [1.242, 10.374, 3.439], [9.013, 3.149, 0.82], [4.824, 7.8, 9.194], [1.03, 5.552, 4.519], [10.104, 4.701, 8.642], [8.706, 7.953, 4.396]]}}, "run_times": ["melt and quenches on learned NEPs in LAMMPS, and an anneal on PET-MAD-S 1.6, 6 runs (100 atoms): 2,458 to 5,082 s each on 4 vCPUs (AMD EPYC, Intel Xeon).", "r²SCAN+rVV10 relaxation in VASP, 6 runs (100 atoms): 558 to 1,725 s each on 16 vCPUs (AMD EPYC).", "r²SCAN response to a field in VASP, 3 runs (100 atoms): 2,078 to 3,161 s each on 16 vCPUs (AMD EPYC, Intel Xeon).", "r²SCAN+rVV10 force constants in VASP, 3 runs (100 atoms): 512 to 1,082 s each on 16 vCPUs (AMD EPYC, Intel Xeon).", "r²SCAN+rVV10 elastic constants in VASP, 6 runs (100 atoms): 999 to 1,986 s each on 16 vCPUs (AMD EPYC, Intel Xeon).", "HSE06 levels in VASP, 4 runs (100 atoms): 121 to 186 s each on 16 vCPUs (AMD EPYC, Intel Xeon).", "r²SCAN optical spectrum in VASP, 4 runs (100 atoms): 441 to 800 s each on 16 vCPUs (AMD EPYC, Intel Xeon).", "r²SCAN response to a field in VASP, with no result: 96 s on 16 vCPUs (Intel Xeon).", "r²SCAN response to a field in VASP (again, by damped steps, as the Born charges had missed their sum rule) (100 atoms): 6,663 s on 16 vCPUs (AMD EPYC)."]}